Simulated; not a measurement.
{"formula": "RbBePuSe3", "space_group": "P2_1/m", "property": "magnetic ground state among collinear orders", "method": {"name": "r²SCAN+rVV10", "program": "dft", "known_error": "On compounds of Ce, Yb and the actinides in our tests, it told rightly whether a magnet has a net moment or is an antiferromagnet in 29 of 41, and gave moments to 30 of 43 that have no magnetic order."}, "notes": ["The moments are spins alone, and a site's is that within a sphere whose radius is about 0.4 of its atom's shortest bond.", "A label such as Se1 counts that element's sites, in the structure's order.", "The values with spin–orbit coupling rest on a further run, with no atom moved and the spins started along c. All the others leave it out. A small change in an actinide's spin doesn't show that the coupling matters little.", "A partly filled 5f shell has several states in r²SCAN, and a calculation can end in one that is up to 0.1 eV per atom above the lowest, with another gap and another ranking of the magnetic orders.", "The moments on plutonium are the spins alone, without the orbital moment, which opposes the spin and is usually as large or larger. The real moments on plutonium, and their order, may be quite different, or they may vanish. With five 5f electrons plutonium's real moment is about 1 μB at most, and with six it is zero, so a larger spin here doesn't mean a larger real moment.", "r²SCAN puts the filled 5f levels of plutonium too high and the empty ones too low, so the real gap may be much wider than r²SCAN's."], "caution": "Some of these results are doubtful; see the notes after them.", "values": {"magnetic_order": "ferromagnetic", "kind_of_order_is_decided_in_this_method": false, "net_moment_μB_per_formula_unit": 5.0, "magnetisation_T": 0.33, "site_moments_μB": {"Pu": 4.81, "Se1": -0.03, "Se2": -0.08}, "with_spin_orbit": {"sizes_of_spin_moments_μB": {"Pu": 4.64}, "net_spin_moment_μB_per_formula_unit": 4.86}, "without_it_on_the_same_k_points": {"sizes_of_spin_moments_μB": {"Pu": 4.81}, "net_spin_moment_μB_per_formula_unit": 5.0}, "list_of_orders": [{"order": "spins opposed in none of the Pu–Pu pairs at 4.06 Å, none at 4.15 Å and half at 7.93 Å", "energy_meV_per_magnetic_atom": 0.0}, {"order": "parallel spins", "energy_meV_per_magnetic_atom": 0}, {"order": "spins opposed in none of the Pu–Pu pairs at 4.06 Å, none at 4.15 Å and all at 7.93 Å", "energy_meV_per_magnetic_atom": 0.2}, {"order": "spins opposed in none of the Pu–Pu pairs at 4.06 Å, all at 4.15 Å and half at 7.93 Å", "energy_meV_per_magnetic_atom": 2.7}, {"order": "spins opposed in all of the Pu–Pu pairs at 4.06 Å, half at 4.15 Å and half at 7.93 Å", "energy_meV_per_magnetic_atom": 14.8}]}, "structure": {"cell": {"a": 9.542, "b": 4.061, "c": 9.451, "beta": 107.25}, "sites": [["Rb", "2e", 0.1985, 0.25, 0.2351], ["Be", "2e", 0.0737, 0.25, 0.6068], ["Pu", "2e", 0.6687, 0.25, 0.1512], ["Se", "2e", 0.1119, 0.25, 0.8463], ["Se", "2e", 0.5402, 0.25, 0.8324], ["Se", "2e", 0.8361, 0.25, 0.4729]], "relaxed_in": "r²SCAN+rVV10", "starting_structure": "a calculated one from the Alexandria database"}, "ground_state": {"method": "r²SCAN+rVV10", "program": "dft", "energy_above_hull_meV_per_atom": 62}, "notes_on_the_results": {"notes": ["By their coarse meshes of k-points, the list's energies can be several meV off.", "The magnetic order is undecided, since the lowest states are too close to rank with confidence. One of them has opposed spins and no net moment, and the values are for another.", "This is the lowest state found from ten collinear starts. The list's distances and energies, per Pu, are from rougher runs with fewer k-points, on the structure relaxed from parallel spins. With the full k-points, and relaxed only where that promised a gain, the best other state lies within 0.1 meV per Pu of it. In the rougher runs, an opposed order at +2.9 meV per Pu has a gap in r²SCAN+rVV10 that is 0.17 eV wider than parallel spins'. The list leaves out further states, from +2.7 up."]}}